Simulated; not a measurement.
{"step": "SiCl4* → SiCl3* + Cl*", "covered_by": "CH3*, 12 in the cell, or 8.8 a nm²", "face": "C54-TiSi₂(111)", "about": "Part of a network of reactions for the thermal atomic layer deposition of TiSi2 on itself. The slab was cut from the crystal at rev-vdW-DF2's lattice (a = 4.805, b = 8.267, c = 8.541 Å), and is 6.9 Å thick, with its lowest 42% of atoms held and Si outermost. In rev-vdW-DF2 it had the lowest surface energy of 26 endings of 9 low-index faces that aren't polar, each in its smallest cell, at chemical potentials midway between those of the film's equilibria with its two neighbouring solids. In rev-vdW-DF2's tests of this slab with Cl, CO and an adatom, a finer k-mesh than the energies' moved an energy of adsorption by up to 0.01 eV (1.1%), a wider cell (where the site was the same) by 0.006 eV (0.5%), and more held layers by 0.04 eV (3.5%), where the percentages are of those energies' mean size. The film is taken to be this form of the crystal, though it may grow in another, or be amorphous.", "method": "Plane-wave PAW DFT in our DFT code. rev-vdW-DF2 made the structures and vibrations, from starts that learned potentials proposed, and r²SCAN+rVV10, optB88-vdW and RPBE are single points on those structures. optB88-vdW is close kin to rev-vdW-DF2, so their agreement shows little. RPBE has no dispersion, so it binds large fragments too weakly, to the slab and to each other. A star marks what is adsorbed. Energies are electronic, with no zero-point energy unless they say so. PET-MAD ran with D3 dispersion. The slab is Ti24Si48, with its lowest 30 atoms held, in a cell of 1.36 nm² by 27.5 Å, with a dipole correction. Its k-mesh is 2×2 shifted for structures and 3×3 for energies, which are extrapolated from a Gaussian smearing of 0.2 eV. Each energy had a search for lower electronic states. rev-vdW-DF2's also tested for a magnet, and the other methods have spin only where it found one. In a bond or a structure the slab's atoms are marked (s) and the layer's (l), and z is from the slab's highest atom under the layer alone. Atoms count as bonded within 1.22 times the sum of their covalent radii plus 0.1 Å, and hollows of different stacking aren't told apart. Wavenumbers are with the slab held still, so by the reduced mass the stretch of a bond to one of its atoms is too low, by up to about half where that atom is much the lighter. The layer is held still too, so the stretch of a heavy atom's bond to one of its light atoms can be several times too low. The layer's copies are spectators, and whatever the equation names is added to them. Every structure has that same count, which stay whole on the slab but are arranged anew, and its energy is taken against the layer alone, as its own search arranged it, which needn't be the lowest way. What is added can squeeze the spectators into the rest of a small cell, which can cost more than on a wide face at this coverage. Only a metal atom that is added, bare or in a complex, may bond to spectators, and not if one of its ligands is their like. Any other bond to one counts as another species, and so as another step. Whether such a layer would form, or last at a process's temperature, isn't tested here. Each reactant and product is at its lowest found, in a cell of its own with the whole layer. But SiCl4* was sought by landing the free molecule, so a lower form may lie behind a barrier. A path may pass through such a form, and the values still count from the given one.", "the_layer_alone_in_rev-vdW-DF2": {"copies_by_their_bonds": {"C to 1 Si": 8, "C to 1 Si and 1 Ti; H to 1 Ti": 4}, "it_rebuilds_the_face": "It moves atoms of the slab by up to about 1.4 Å."}, "search": "The learned potential PET-MAD began 18 scans and 40 guesses with the bonds half made, tried tops in 64 further arrangements of the spectators, and refined the lowest. DFT tried 2 of its lowest paths, and a lower one may exist. Moves between sites, of the spectators too, are taken to be faster than the step.", "known_errors": ["Against 15 barriers of small molecules on Ru, Rh, Ir and NiAl, derived from measurements (three are those of functionals that match molecular beams, one of them RPBE), the mean absolute error was 0.41 eV (46% of the mean size) in rev-vdW-DF2, 0.50 (55%) in r²SCAN+rVV10, 0.35 (39%) in optB88-vdW and 0.16 (18%) in RPBE. On average rev-vdW-DF2 put the 7 from the gas 0.56 eV (77%) too low, the 5 splittings on the surface 0.29 eV (31%) too low and the 3 recombinations 0.28 eV (22%) too high. In rev-vdW-DF2, 29 differences between them of over 0.2 eV (0.87 on average) were 58% off, and 86% had the right sign. So rev-vdW-DF2 missed our pass mark (0.2 eV and 25%, with differences under 50% off and 85% right in sign). RPBE met it. Trends between faces are barely tested. No measured case had a halogen, a precursor or a large ligand, or was on Mo or a silicide.", "That check is of clean faces. Among spectators only two values were checked, water's binding among O on Ru and CO's barrier to burning among O on Rh (with 0.44 of a layer, against the measured 0.5), and the mean absolute error was 0.18 eV (20% of the mean size) in rev-vdW-DF2, 0.33 (37%) in r²SCAN+rVV10, 0.18 (21%) in optB88-vdW and 0.27 (30%) in RPBE. These are too few for a pass.", "A lower arrangement may exist. A fragment that is no step's reactant has seldom had such a start.", "Of 161 random states and tops on covered faces, a search twice as long from another seed found one lower by over 0.1 eV for 29 (18%), by 1.12 eV at most, and only a higher one for 25. It found one for 1 of the 2 that had none.", "In 14 random cases with no spin in the narrower cells, VASP's r²SCAN+rVV10 gave the saddles' heights over their two ends within 0.008 eV of this program's on average (1.0% of their mean size), and 0.04 eV at worst."], "outcome": "The top is a saddle that was converged on DFT's forces, with a negative curvature along its mode. DFT relaxations from its two sides gave the structures before and after it. Those could stop at 0.05 eV/Å, so either may be a shelf and no true minimum.", "top_above_the_reactants_eV": {"covered": {"rev-vdW-DF2": 1.62, "r²SCAN+rVV10": 1.84, "optB88-vdW": 1.64, "RPBE": 2.14, "range": "0.52 eV, 29% of their mean size (0.22 eV without RPBE)"}, "clean": {"rev-vdW-DF2": 0.61, "r²SCAN+rVV10": 0.75, "optB88-vdW": 0.66, "RPBE": 0.91}}, "top_above_the_free_molecule_eV": {"covered": {"rev-vdW-DF2": 1.28, "r²SCAN+rVV10": 1.47, "optB88-vdW": 1.15, "RPBE": 2.33, "range": "1.18 eV, 76% of their mean size (0.32 eV without RPBE)", "signs": "agree"}, "clean": {"rev-vdW-DF2": 0.22, "r²SCAN+rVV10": 0.36, "optB88-vdW": 0.17, "RPBE": 1.13}}, "rates": {"about": "By transition-state theory, at kT/h over the highest in free energy of the top and the two sides, with no tunnelling, diffusion or count of equivalent paths. Where two fragments meet, a constant is per site, and is to be multiplied by both coverages. The adsorbate's atoms vibrate harmonically on a rigid slab, with imaginary modes and those under 50 cm⁻¹ raised to that, which understates the entropy of what is loosely bound. They leave out the layer's own vibrations and the entropy of its arrangements. The products apart have no energy here, so no rise to them is counted.", "°C": [200, 300, 400], "forward": {"rev-vdW-DF2_zero_point_change_to_the_top_eV": -0.05, "rev-vdW-DF2_prefactor_over_the_top_at_300_°C_per_s": "5.0e+12", "log10_rate_constant_per_s": {"rev-vdW-DF2": [-4.1, -1.1, 1.0], "r²SCAN+rVV10": [-6.4, -3.0, -0.7], "optB88-vdW": [-4.3, -1.3, 0.8], "RPBE": [-9.6, -5.7, -2.9], "range": [5.5, 4.6, 3.9], "range_without_RPBE": [2.3, 1.9, 1.7]}}, "from_the_gas": {"about": "Of an ideal gas that is trapped at every collision, and then either leaves or takes this step, on 15 sites a nm². It assumes a free way to where the path begins, which may be a ready hole in the layer, so the real chance may be orders of magnitude lower.", "collisions_per_site_and_s_at_10_Pa": [6200.0, 5600.0, 5200.0], "log10_chance_per_collision_if_the_way_in_is_free": {"rev-vdW-DF2": [-16.8, -14.2, -12.4], "r²SCAN+rVV10": [-18.9, -15.9, -13.9], "optB88-vdW": [-15.5, -13.2, -11.5], "RPBE": [-28.0, -23.5, -20.3], "range": [12.5, 10.3, 8.8], "range_without_RPBE": [3.4, 2.7, 2.4]}}}, "in_rev-vdW-DF2": {"apart": {"SiCl4*": "it lies clear of the slab"}, "along_the_path": {"before": {"eV_against_the_top_on_the_structures_mesh": -1.6, "parting_Cl1–Si2_Å": 2.04, "bonded": "it lies clear of the slab"}, "top": {"eV_against_the_top_on_the_structures_mesh": 0.0, "parting_Cl1–Si2_Å": 3.02, "bonded": "Cl to 1 Si"}, "after": {"eV_against_the_top_on_the_structures_mesh": -0.01, "parting_Cl1–Si2_Å": 3.4, "bonded": "Cl to 1 Si"}}, "at_the_top": {"bonds_to_the_slab_Å": {"Cl1–Si(s)": [2.25]}, "own_bonds_Å": {"Si2–Cl3": 2.15, "Si2–Cl4": 2.11, "Si2–Cl5": 2.1}, "bader_charge_e": -0.91, "bader_charges_e": {"Cl1": -0.67, "Si2": 1.91, "Cl3": -0.72, "Cl4": -0.71, "Cl5": -0.71}, "work_function_eV": {"the_layer_alone": 3.79, "with_it": 5.08}, "moment_of_the_cell_μB": 0.58, "wavenumbers_cm-1": "20i 7 24 26 38 54 139 145 150 165 191 211 378 458 487", "to_the_nearest_spectators_Å": ["Cl1–H(l) 2.38", "Cl1–H(l) 2.52", "Cl1–H(l) 2.66"], "structure_Å": "Cl1 0.00 0.00 1.46; Si2 0.11 -1.99 3.72; Cl3 0.04 -4.13 3.87; Cl4 -1.65 -1.37 4.71; Cl5 1.71 -1.43 4.96; Si(s) -0.32 0.25 -0.76; H(l) -0.96 2.17 1.59; H(l) 0.63 -2.37 0.90; H(l) 0.82 2.23 0.26"}}, "notes": ["The top's structure and vibrations were found without spin. Its single point has spin, which lowers it by 0.02 eV in rev-vdW-DF2.", "In RPBE the reactant lies above the free molecule at this structure, so barriers and rates from that state mean little there."], "doubts": ["Some of these results are doubtful; see the notes after them."], "notes_on_the_results": {"doubts": ["SiCl4*, with the layer, moves an atom of the slab by about 1.42 Å, so it doesn't simply lie on the face as that was cut.", "The top, with the layer, moves an atom of the slab by about 1.51 Å, so it doesn't simply lie on the face as that was cut.", "Past the top one product has yet to bond to the surface. DFT didn't follow the rest of the way, so the barrier may be too low."]}, "run_times": ["a search for a fragment's layers with the learned potential PET-MAD (168 atoms): 6,295 s on 16 vCPUs (AMD EPYC).", "anneals by molecular dynamics, and relaxations with a learned potential, and not DFT (120 atoms): 109 s on one shared H100.", "relaxations with a learned potential, and not DFT (120 atoms): 1 s on one shared H100.", "rev-vdW-DF2 relaxation of a slab in our DFT code, 5 runs (120 atoms): 94 to 316 s each on 16 vCPUs (AMD EPYC, Intel Xeon).", "rev-vdW-DF2 single point on a slab in our DFT code, with a search for lower electronic states, 4 runs (120 to 125 atoms): 34 to 592 s each on 16 vCPUs (AMD EPYC, Intel Xeon).", "a search for a fragment's poses with the learned potential PET-MAD (77 atoms): 697 s on 16 vCPUs (AMD EPYC).", "a search for a step's saddles with the learned potential PET-MAD, 2 runs (77 to 125 atoms): 1,128 to 2,193 s each on 16 vCPUs (AMD EPYC).", "a search for a fragment's poses among spectators with the learned potential PET-MAD (125 atoms): 881 s on 16 vCPUs (Intel Xeon).", "rev-vdW-DF2 search for a saddle and its ends in our DFT code, with the learned potential PET-MAD choosing the steps (125 atoms): 709 s on 16 vCPUs (AMD EPYC).", "r²SCAN+rVV10 single point on a slab in our DFT code, with a search for lower electronic states (120 atoms): 161 s on 16 vCPUs (AMD EPYC).", "optB88-vdW single point on a slab in our DFT code, with a search for lower electronic states (120 atoms): 55 s on 16 vCPUs (AMD EPYC).", "RPBE single point on a slab in our DFT code, with a search for lower electronic states (120 atoms): 47 s on 16 vCPUs (AMD EPYC).", "r²SCAN+rVV10 single point on a slab in our DFT code, with a search for lower electronic states (125 atoms): 396 s on 32 vCPUs (Intel Xeon).", "optB88-vdW single point on a slab in our DFT code, with a search for lower electronic states (125 atoms): 209 s on 32 vCPUs (AMD EPYC).", "RPBE single point on a slab in our DFT code, with a search for lower electronic states (125 atoms): 143 s on 32 vCPUs (AMD EPYC).", "rev-vdW-DF2 force constants of an adsorbate by finite differences in our DFT code (125 atoms): 464 s on 16 vCPUs (AMD EPYC)."]}